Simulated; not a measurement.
{"formula": "PdPtB", "space_group": "P2/m", "property": "relaxed structure and formation energy", "method": {"name": "r²SCAN", "program": "our DFT code", "known_error": "On alloys and other crystals with few anions or none in our tests, it missed measured formation enthalpies by 0.05 eV per atom and volumes by 1.5% on average. Its competing phases and elements may have used any of our builds. Put on one zero, their energies agreed within 0.13 meV per atom in nine of ten, but about one magnetic run in fifty ended in another state."}, "notes": ["A learned potential took the relaxation's first steps, and DFT finished it. No distortion of lower symmetry was looked for, except any that an order of spins or orbitals brings, so the crystal may be unstable against one.", "The values with spin–orbit coupling rest on a further run, with no atom moved. All the others leave it out. In our tests on six compounds, our DFT code and VASP differed by 0.01 eV per atom on average in the coupling's effect on the formation energy.", "The hull is built from a list of measured and predicted phases of these elements, in the same method. Most of those were relaxed by a learned potential and then loosely by DFT, which in a few left the potential's cell as it was.", "In our tests the cohesive energies of 22 transition metals missed by 0.4 eV per atom on average, and a compound carries its elements' errors in proportion.", "The states at the Fermi level are averaged over about 0.1 eV.", "A label such as B1 counts that element's sites, in the structure's order.", "The formation energy is relative to fcc Pd (ferromagnetic in r²SCAN, unlike the real metal; the moments lower that metal by about 10 meV per Pd atom), fcc Pt and α-rhombohedral B."], "structure": {"cell": {"a": 4.523, "b": 3.205, "c": 5.346, "beta": 91.98}, "sites": [["Pd", "2m", 0.2549, 0, 0.6585], ["Pt", "2n", 0.2479, 0.5, 0.1609], ["B", "1a", 0, 0, 0], ["B", "1h", 0.5, 0.5, 0.5]], "relaxed_in": "r²SCAN", "before_relaxation": {"source": "a calculated one from the Open Quantum Materials Database", "space_group": "P2/m", "cell": {"a": 4.623, "b": 3.205, "c": 5.315, "beta": 91.81}, "sites": [["Pd", "2m", 0.2531, 0, 0.6581], ["Pt", "2n", 0.2493, 0.5, 0.1595], ["B", "1a", 0, 0, 0], ["B", "1h", 0.5, 0.5, 0.5]]}}, "values": {"formation_energy_eV_per_atom": -0.315, "energy_above_hull_meV_per_atom": 0, "cohesive_energy_eV_per_atom": 5.64, "band_gap_eV": 0.0, "states_at_fermi_level_per_eV_per_atom": 0.24, "unenhanced_sommerfeld_coefficient_mJ_per_K2_per_mol_of_atoms": 0.55, "density_g_per_cm3": 13.39, "volume_Å3_per_atom": 12.91, "magnetic_order": "none", "formation_energy_with_spin_orbit_eV_per_atom": -0.293, "band_gap_with_spin_orbit_eV": 0.0, "states_at_fermi_level_with_spin_orbit_per_eV_per_atom": 0.24, "dimensions_of_bonding": 3, "is_polar": false, "nearest_neighbours_Å": {"Pt–B": 2.11, "Pd–B": 2.14}, "neighbours": {"Pd": "3 B (2 at 2.14 and 1 at 2.19 Å), 2 Pd at 2.81 and 2.84 Å and 4 Pt (2 at 2.90 and 2 at 2.97 Å)", "Pt": "3 B (1 at 2.11 and 2 at 2.12 Å), 2 Pt at 2.78 and 2.90 Å and 4 Pd (2 at 2.90 and 2 at 2.97 Å)", "B1": "4 Pt at 2.12 Å and 2 Pd at 2.19 Å [BPt₄Pd₂ octahedron, angles 82 to 98°]", "B2": "2 Pt at 2.11 Å and 4 Pd at 2.14 Å [BPt₂Pd₄ octahedron, angles 83 to 97°]"}, "lowest_mixture_of_other_formulas": [{"formula": "Pd3PtB2", "space_group": "Pm", "share_of_atoms": 0.5, "formation_energy_eV_per_atom": -0.3, "structure_is_from": "OQMD"}, {"formula": "PdPt3B2", "space_group": "Pm", "share_of_atoms": 0.5, "formation_energy_eV_per_atom": -0.302, "structure_is_from": "OQMD"}], "energy_above_that_mixture_meV_per_atom": -14}, "notes_on_the_results": {"notes": ["Another structure of this formula, one from Alexandria in space group Pmn2_1, lies 1 meV per atom above the crystal, which counts as a tie, and has nearly the same volume.", "No lower state came from starting with parallel spins."]}, "run_times": {"relaxation_and_ground_state": ["The learned potential PET-MAD, first guess at the structure, which DFT may not use (6 atoms): 13 s on 4 vCPUs (Intel Xeon).", "Our DFT code, r²SCAN single point, 5 runs (6 atoms): from 7 s (400 k-points, light settings) to 17 s (1,120 k-points) on 4 vCPUs (AMD EPYC), summing to 59 s.", "Our DFT code, r²SCAN relaxation, 2 runs (6 atoms): 11 s (480 k-points, 8 steps) and 14 s (1,120 k-points, 5 steps) on 16 vCPUs (AMD EPYC).", "Our DFT code, r²SCAN single point with band energies (6 atoms, 540 k-points, bands at 736 k-points): 9 s on 16 vCPUs (AMD EPYC).", "Our DFT code, r²SCAN single point with density of states (6 atoms, 252 k-points, 2,016-point k-mesh for the density of states): 5 s on 16 vCPUs (AMD EPYC).", "Our DFT code, r²SCAN+SOC single point with density of states (6 atoms, 252 k-points, 2,016-point k-mesh for the density of states): 30 s on 16 vCPUs (AMD EPYC).", "Together these used 23 vCPU-minutes."]}}